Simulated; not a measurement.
{"title": "A matched pair for the selective deposition of HfO₂: Hf(NMe₂)₄, with nPrCOOH as the inhibitor, on Cu(111) and on SiO₂", "precursor": "Hf(NMe₂)₄ [tetrakis(dimethylamido)hafnium]", "inhibitor": "nPrCOOH [butanoic acid]", "co-reactant": "H₂O [water]", "series": ["Selective deposition: Hf(NMe₂)₄ [tetrakis(dimethylamido)hafnium], after each inhibitor, on two surfaces. The first is bare Cu(111), and the second is amorphous SiO₂ with 4.1 OH per nm²"], "method": "Plane-wave PAW DFT, on periodic slabs. Learned potentials quenched any glass and proposed the poses and paths, and r²SCAN+rVV10 refined the lowest, so it gives the structures, bond lengths and charges. The other functionals' energies are single points on those structures, with hybrids only where the slab has a gap. A lower pose or path may exist, and only a few sorts of first reaction were searched. On a layer those were up to three sorts at what is left of the surface, and one attack on the inhibitor.", "known_errors": "Such calculations failed our test of whether they predict a measured selectivity. A kinetic rule, which we fixed beforehand, turned their energies into a call of growth on one surface, on the other, or with no selectivity. It was right for 22 of 50 published cases (44%), where always saying “no selectivity” is right for 25. Of the 25 selective cases it got 6 and had 3 backwards, and it called 9 of the other 25 selective. Where all the functionals agreed it was right for 19 of 38. On 24 further cases it got 11, as does that same guess. This tests the slabs, the energies and that rule together, and says nothing of any one energy's accuracy. The simpler comparisons of rates that are given here weren't tested themselves, and neither they nor the methods' agreement should be read as a forecast of whether or where a film grows. Each surface is one small, ideal patch, which is taken to stay as it is. A rate is that of the most reactive site that was found, however scarce, so a face with few such sites can seem as reactive as one with many. Steps, grain boundaries, dirt, later reactions, the precursor's decomposition in the gas and the growth of nuclei are left out, so a ratio of first steps' rates isn't a film's selectivity. This method's transition states missed our check against measurements: r²SCAN+rVV10 put 18 of 19, mostly of small molecules on silicon and metals, lower against the gas than experiments do, and was off by 0.38 eV on average (76% of their mean size, or 3.7 decades in a rate at 250 °C), and rev-vdW-DF2 by 0.30 eV (59%). A second check judged r²SCAN+rVV10's mean errors by pass marks that we fixed beforehand. Its measurements are mostly of small molecules, and its desorptions mostly of weakly bound ones, near 200 K. The 55 free-energy barriers to desorption from metals were 22% off, mostly too high, which passes, but is no better than guessing one value for all (rev-vdW-DF2 was 30% off, mostly too low, and misses). Without Au and Ag r²SCAN+rVV10's error is 32%, which would miss. The 31 on bare oxides and graphite were 18% off, which passes (rev-vdW-DF2 was 29% off, and misses). The 20 prefactors of desorption were 1.5 decades off, mostly too high, which only just passes, but is no better than guessing one value for all. The 16 free-energy barriers to a first reaction on metals were 26% off, mostly too low, which misses (rev-vdW-DF2 was 26% off, mostly too low, and misses). The 14 free-energy barriers to a layer's decomposition on metals were 51% off, mostly too high, which misses, and is no better than guessing one value for all (rev-vdW-DF2 was 50% off, and misses). The worst was four times too high, in a perfect layer that left its fragments no free site, and 3 more layers gave no value. The 10 chances that a precursor reacts at a collision were 4.2 decades off, too high in 8, which misses, and is no better than guessing one value for all (rev-vdW-DF2 was 4.0 decades off, too high in 8, and misses). About half of those references are our estimates from the dose that saturates a face, whereas the calculation is for its best site. The 12 chances that H₂ or CH₄ reacts at a collision with a metal were 1.6 decades off, too high in 12, which passes (rev-vdW-DF2 was 1.0 decades off, too high in 10, and passes). The 43 full layers' densities were 27% off, which misses. On metals the outcome was right for 42 of 43 molecules that react on heating, and 18 of 27 that leave whole, which misses. Another 5 of its slowest cases hadn't ended. No rate was checked for a precursor of Mo, Ru or Hf, on a native oxide, or for any precursor on a layer. The SiO₂ slab isn't in its lowest form. The values here count from the slab as it was prepared, unless they say otherwise.", "definitions": "Energies are electronic ones, in eV, with no zero-point term. A binding energy, a top and a reaction energy count from the surface and the molecule apart, and are negative where they lie lower. A reaction's top is its highest saddle, or what stands in for one, and its products may lie higher still. Its barrier is that top above the whole molecule's bound state, as it's given. No barrier was searched between that state and the gas or a path's start, so the desorption barrier is taken as the binding's size. A reaction's values are those of the site where its path was followed, and its product may lie lower at another. A table of the fastest reaction's rates takes each method's own fastest at each temperature. But on a layer each reaction's way in from the gas was followed too, and gives the top where it's the harder step. A layer's loss counts from the intact layer, with any co-reactant apart. It's that of one of the better-held molecules, so a weaker one may go sooner, and the last ones later. A method that has no value for it is given r²SCAN+rVV10's in the fates. Those and the uptakes are a freshly dosed layer's, before any co-reactant. A star marks what is bound to the surface, and ·H a molecule or ligand that has taken up a hydrogen.", "rates": {"about": "Rates are by transition-state theory, from each named method's energies on r²SCAN+rVV10's structures, with a value for each temperature. The spread is the range of the methods' logarithms. rev-vdW-DF2 and optB88-vdW are close kin, so their agreement shows little. Gases are ideal, with their translation, rigid rotation, symmetry number and spin. Calculated vibrations are r²SCAN+rVV10's harmonic ones, of the whole molecule and of the surface's light atoms that it engages. A small imaginary one counts as real, and any under 50 cm⁻¹ is raised to that. Estimated vibrations come from a rule of ours, which turns a gas's rigid motions into soft vibrations and is fitted to calculated ones, so their prefactors are only typical ones. On 919 calculated states, most of them outside that fit, it misses the free energy's thermal part by 12% on average (about 13-fold in a rate at 280 °C), and by far more with bulky ligands, so it's shifted to match a like calculated state where there is one. For a bulky precursor that is bonded or reacting on an insulator's layer, that shift instead comes from fits of ours to how tightly its structure is held, made on about 4,000 calculated states. With each face left out in turn, they miss those states' thermal part by 5% on average (about threefold in a rate at 250 °C). They're less sure in the most crowded states, and at a top that is no saddle. On a conductor's layer the same fits are used, and are less sure, since they were made on insulators. They're corrected there by half of their mean miss on the clean face, for that precursor or else for others. Every site is taken to cover 0.2 nm², to match the calculated one, to ignore its neighbours and to trap each molecule that strikes it while it's empty. Desorption follows from that by detailed balance. “At once” marks a constant over kT/h, about 10¹³ s⁻¹, where this theory fails and no spread is given. A reaction's rate is how fast an unreacted site is converted for good, if that were its only reaction. A product can fall back until its by-product leaves, or until a further step uses it up, which is assumed to take a second. Only the time that a site spends unreacted is counted, so a rate can exceed that step's. A reaction with no barrier, whose product lies below the bound molecule, is taken straight from the gas, with no wait as that molecule, so its rate is an upper limit. A layer's group that leaves as a molecule counts as lost only once it's in the gas. An H atom that splits off an arriving molecule on a metal is assumed not to return. The rate includes the wait for a molecule, so it can't exceed the collisions, and methods that all reach that limit may still differ on the barrier. Tunnelling, other conformers and a weakly bound molecule's free gliding are left out, so the spread isn't the whole error. These are single steps on an ideal face, and not rates of growth.", "celsius": [150, 250, 350], "pressures_Pa": {"precursor": 10, "inhibitor": 100, "co-reactant": 100}}, "surfaces": {"Cu(111)": {"is": "bare Cu(111)", "work_function_eV": {"r²SCAN+rVV10": 4.93}}, "SiO₂": {"is": "amorphous SiO₂ with 4.1 OH per nm²", "note": "This is one patch of 1.5 nm² of one glass, whose sites differ from each other and from other patches'. It has strained small rings, and hollows about 5 Å deep.", "slab's_band_edges_from_the_vacuum_eV": {"r²SCAN+rVV10": {"highest_filled": -8.15, "lowest_empty": -1.93}, "HSE06-D3(BJ)": {"highest_filled": -9.09, "lowest_empty": -1.75}}}}, "precursor_on_the_clean_surfaces": {"Cu(111)": "It isn't given here.", "SiO₂": "It isn't given here."}, "inhibitor_on_the_clean_surfaces": {"Cu(111)": {"cell": "0.88 nm², 64 atoms before the gas, 4×4 k-points and 540 eV", "whole_molecule": {"held_by": "1 bond between its O and the face's Cu", "shortest_distances_Å": {"its O to the face's Cu": 2.07}, "bader_charge_of_the_bound_molecule_e": -0.05, "binding_energy_eV": {"r²SCAN+rVV10": -0.82, "rev-vdW-DF2": -0.58, "optB88-vdW": -0.69, "spread": "0.24 eV (29%)"}, "vibrations": "calculated", "desorption": {"log10_prefactor_per_second_at_250_C": 16.8, "log10_rate_constant_per_second": {"r²SCAN+rVV10": [7.9, 9.7, 10.8], "rev-vdW-DF2": [10.8, 11.9, 12.7], "optB88-vdW": [9.5, 10.9, 11.9], "spread": [2.9, 2.2, 1.9]}}}, "fastest_reaction_by_r²SCAN+rVV10_at_250_C": {"equation": "nPrCOOH → C₄H₇O₂* + H*, by O–H scission", "doubts": ["Some of these results are doubtful; see the notes after them."], "sort": "scission of its O–H bond", "lengths_at_its_top_Å": {"O–H, parting": 1.47}, "bader_charge_of_the_gas's_atoms_at_its_end_e": -0.96, "reaction_energy_eV": {"r²SCAN+rVV10": -1.3, "rev-vdW-DF2": -0.83, "optB88-vdW": -0.94, "spread": "0.47 eV (36%)"}, "vibrations": "calculated", "log10_prefactor_per_second_at_250_C": 12.8, "notes_on_the_results": {"doubts": ["By r²SCAN+rVV10 at 250 °C its H could return within a second, so its rate holds only if that H is carried off.", "Its reaction energy is that of a lower form of the product, to which no way was calculated."]}}, "other_reactions": [{"equation": "nPrCOOH → C₄H₇O₂* + H*, by C–H scission", "doubts": ["Some of these results are doubtful; see the notes after them."], "r²SCAN+rVV10": {"reaction_energy_eV": -0.32}, "notes_on_the_results": {"doubts": ["Its reaction energy is that of a lower form of the product, to which no way was calculated."]}}]}, "SiO₂": {"cell": "1.45 nm², 101 atoms before the gas, 1×1 k-points and 540 eV", "whole_molecule": {"held_by": "2 hydrogen bonds between its O and the face's H and 1 hydrogen bond between its H and the face's O", "shortest_distances_Å": {"its O to the face's H": 1.76, "its H to the face's O": 1.81}, "bader_charge_of_the_bound_molecule_e": 0.03, "binding_energy_eV": {"r²SCAN+rVV10": -1.33, "rev-vdW-DF2": -1.25, "optB88-vdW": -1.48, "HSE06-D3(BJ)": -1.36, "ωB97M-V": -1.31, "spread": "0.23 eV (17%)"}, "vibrations": "calculated", "desorption": {"log10_prefactor_per_second_at_250_C": 18.6, "log10_rate_constant_per_second": {"r²SCAN+rVV10": [3.9, 6.7, 8.6], "rev-vdW-DF2": [4.9, 7.5, 9.3], "optB88-vdW": [2.1, 5.2, 7.4], "HSE06-D3(BJ)": [3.5, 6.4, 8.4], "ωB97M-V": [4.1, 6.9, 8.8], "spread": [2.8, 2.3, 1.9]}}}, "fastest_reaction_by_r²SCAN+rVV10_at_250_C": {"equation": "OH* + nPrCOOH → C₄H₇O₂* + H₂O", "sort": "condensation of its O–H with the face's O–H group", "lengths_at_its_top_Å": {"O–H, parting": 1.15, "Si–O, parting": 1.78, "H–O, forming": 1.24, "Si–O, forming": 1.83}, "reaction_energy_with_the_by_product_in_the_gas_eV": {"r²SCAN+rVV10": -0.08, "rev-vdW-DF2": -0.03, "optB88-vdW": -0.2, "HSE06-D3(BJ)": -0.11, "ωB97M-V": -0.15, "spread": "0.17 eV"}, "the_same_with_the_product_settled_to_a_lower_form_which_the_rates_do_not_use_eV": {"r²SCAN+rVV10": -0.32, "rev-vdW-DF2": -0.32, "optB88-vdW": -0.47, "HSE06-D3(BJ)": -0.39, "ωB97M-V": -0.36, "spread": "0.15 eV (47%)"}, "desorption_barrier_of_the_by_product_eV": {"r²SCAN+rVV10": 0.62, "rev-vdW-DF2": 0.61, "optB88-vdW": 0.65, "HSE06-D3(BJ)": 0.62, "ωB97M-V": 0.54, "spread": "0.11 eV (18%)"}, "vibrations": "calculated", "log10_prefactor_per_second_at_250_C": 12.6}, "other_reactions": [{"equation": "nPrCOOH → C₄H₇O₂* + H*, by O–H scission, opening one of the face's Si–O bonds", "r²SCAN+rVV10": {"reaction_energy_eV": -0.87}, "notes_on_the_results": {"doubts": ["At 250 °C its product mostly falls back."]}}]}}, "inhibitor_layers": {"Cu(111)": {"form": "a layer of C₄H₇O₂ from nPrCOOH, held by O–Cu bonds (nPrCOOH → C₄H₇O₂* + ½ H₂)", "molecules_in_the_cell": 9, "molecules_per_nm2": 6.1, "height_Å": 6.7, "bonds_to_the_face": {"O–Cu": {"for_each_molecule": 2.4, "mean_Å": 2.04}}, "share_of_the_face_hidden_from_above": 1.0, "widest_opening_from_above_Å": 0.2, "widest_opening_with_one_missing_Å": 2.0, "energy_of_adding_the_first_eV": {"r²SCAN+rVV10": -0.94, "rev-vdW-DF2": -0.63, "optB88-vdW": -0.78, "spread": "0.31 eV (33%)"}, "loss_by_heat": {"equation": "C₄H₇O₂* → C₄H₇O* + O*", "doubts": ["An acid's layer on a metal may also decompose by C–H scission, which wasn't searched, and so may go far sooner than this.", "Some of these results are doubtful; see the notes after them."], "reaction_energy_eV": {"r²SCAN+rVV10": 1.77, "rev-vdW-DF2": 1.84, "optB88-vdW": 1.86, "spread": "0.09 eV (5%)"}, "vibrations": "calculated and estimated", "notes_on_the_results": {"doubts": ["By r²SCAN+rVV10 at 250 °C its product mostly falls back, so its rate of crossing is an upper limit on its decomposing by this path.", "In C₄H₇O₂* → C₄H₇O* + O* nothing was followed to the gas. Its products lie where the path ended, which may be far above their lowest places. So the molecule may decompose nearly as fast as it crosses that top."]}}, "loss_by_H₂O": {"equation": "C₄H₇O₂* + H₂O → nPrCOOH + OH*", "doubts": ["Some of these results are doubtful; see the notes after them."], "reaction_energy_with_the_by_product_in_the_gas_eV": {"r²SCAN+rVV10": 0.94, "rev-vdW-DF2": 0.73, "optB88-vdW": 0.97, "spread": "0.24 eV (26%)"}, "the_same_with_the_product_settled_to_a_lower_form_which_the_rates_do_not_use_eV": {"r²SCAN+rVV10": 0.47, "rev-vdW-DF2": 0.22, "optB88-vdW": 0.45, "spread": "0.25 eV (53%)"}, "vibrations": "calculated", "log10_rate_per_molecule_per_second": {"r²SCAN+rVV10": [-3.3, -2.0, -1.4], "rev-vdW-DF2": [-3.6, -2.5, -1.8], "optB88-vdW": [-3.6, -2.4, -1.6], "spread": [0.3, 0.5, 0.4]}, "notes_on_the_results": {"doubts": ["A stretch of its way has no located saddle, and a higher one may lie there.", "A path with a saddle 0.20 eV lower was passed over, for its poorer product or its other stages.", "This is of H₂O's binding. The face has rearranged under the bound molecule, in that 1 of its Cu–O bonds parted. The binding includes that, and no barrier to it was searched for."]}}}, "SiO₂": {"form": "a layer of C₄H₇O₂ from nPrCOOH, held by O–Si bonds, in place of some of the face's OH (nPrCOOH + OH* → C₄H₇O₂* + H₂O)", "molecules_in_the_cell": 5, "molecules_per_nm2": 3.4, "height_Å": 3.8, "bonds_to_the_face": {"O–Si": {"for_each_molecule": 1.0, "mean_Å": 1.64}}, "hydrogen_bonds": {"the face's O–H to its O": {"for_each_molecule": 0.2, "mean_Å": 1.76}}, "share_of_the_face_hidden_from_above": 0.82, "widest_opening_from_above_Å": 2.8, "widest_opening_with_one_missing_Å": 3.6, "face's_protons_left_in_the_cell": {"O–H": 1}, "energy_of_adding_the_first_eV": {"r²SCAN+rVV10": -0.29, "rev-vdW-DF2": -0.31, "optB88-vdW": -0.46, "HSE06-D3(BJ)": -0.38, "ωB97M-V": -0.34, "spread": "0.17 eV (59%)"}, "loss_by_heat": {"equation": "C₄H₇O₂* + H* → C₃H₈ + CO₂*", "doubts": ["The step C₄H₇O₂* + H* → nPrCOOH uses up a cell's 1 remaining acidic H, so by itself it can take at most 1 of its 5 molecules, and only thins the layer.", "The step C₄H₇O₂* + H* → C₃H₈ + CO₂* uses up a cell's 1 remaining acidic H, so by itself it can take at most 1 of its 5 molecules, and only thins the layer.", "Some of these results are doubtful; see the notes after them."], "reaction_energy_with_the_by_product_in_the_gas_eV": {"r²SCAN+rVV10": 1.91, "rev-vdW-DF2": 1.82, "optB88-vdW": 1.98, "HSE06-D3(BJ)": 1.92, "ωB97M-V": 1.94, "spread": "0.16 eV (8%)"}, "vibrations": "estimated", "notes_on_the_results": {"doubts": ["A stretch of its way has no located saddle, and a higher one may lie there.", "The layer is crowded, in that its weakest molecule gains 0.3 eV less than a lone one in r²SCAN+rVV10. Any one molecule's loss can relieve that, so a fast loss may only thin the layer."]}}, "loss_by_H₂O": {"equation": "C₄H₇O₂* + H₂O → nPrCOOH + OH*", "doubts": ["Some of these results are doubtful; see the notes after them."], "reaction_energy_with_the_by_product_in_the_gas_eV": {"r²SCAN+rVV10": 0.35, "rev-vdW-DF2": 0.31, "optB88-vdW": 0.56, "HSE06-D3(BJ)": 0.37, "ωB97M-V": 0.47, "spread": "0.25 eV (71%)"}, "the_same_with_the_product_settled_to_a_lower_form_which_the_rates_do_not_use_eV": {"r²SCAN+rVV10": 0.15, "rev-vdW-DF2": 0.13, "optB88-vdW": 0.38, "HSE06-D3(BJ)": 0.17, "ωB97M-V": 0.25, "spread": "0.25 eV (167%)"}, "vibrations": "calculated", "log10_rate_per_molecule_per_second": {"r²SCAN+rVV10": [-3.8, -2.8, -2.1], "rev-vdW-DF2": [-4.3, -3.2, -2.5], "optB88-vdW": [-3.9, -2.9, -2.2], "HSE06-D3(BJ)": [-5.5, -4.2, -3.3], "ωB97M-V": [-4.6, -3.5, -2.7], "spread": [1.7, 1.4, 1.2]}, "notes_on_the_results": {"doubts": ["A stretch of its way has no located saddle, and a higher one may lie there.", "The layer is crowded, in that its weakest molecule gains 0.3 eV less than a lone one in r²SCAN+rVV10. Any one molecule's loss can relieve that, so a fast loss may only thin the layer."]}}}}, "precursor_on_a_full_layer": {"Cu(111)": {"cell": "1.48 nm², with 225 atoms in the slab and its layer, 2×2 k-points and a cutoff of 540 eV", "whole_molecule": {"held_by": "no bond or hydrogen bond, going by distances", "shortest_distances_Å": {"its Hf to an inhibitor's H": 3.14}, "height_of_its_Hf_above_the_undisturbed_layer's_highest_heavy_atom_Å": 3.7, "bader_charge_of_the_bound_molecule_e": 0.01, "binding_energy_eV": {"r²SCAN+rVV10": -0.6, "rev-vdW-DF2": -0.51, "optB88-vdW": -0.79, "spread": "0.28 eV (47%)"}, "vibrations": "estimated", "desorption": {"log10_rate_constant_per_second": {"r²SCAN+rVV10": ["at once", "at once", "at once"], "rev-vdW-DF2": ["at once", "at once", "at once"], "optB88-vdW": [11.1, 12.6, "at once"]}}}}, "SiO₂": {"cell": "1.45 nm², with 156 atoms in the slab and its layer, 1×1 k-points and a cutoff of 540 eV", "whole_molecule": {"held_by": "no bond or hydrogen bond, going by distances", "shortest_distances_Å": {"its Hf to an inhibitor's H": 3.13}, "height_of_its_Hf_above_the_undisturbed_layer's_highest_heavy_atom_Å": 0.0, "bader_charge_of_the_bound_molecule_e": 0.04, "binding_energy_eV": {"r²SCAN+rVV10": -0.84, "rev-vdW-DF2": -0.75, "optB88-vdW": -1.18, "HSE06-D3(BJ)": -0.84, "ωB97M-V": -0.97, "spread": "0.43 eV (51%)"}, "vibrations": "estimated", "desorption": {"log10_prefactor_per_second_at_250_C": 19.1, "log10_rate_constant_per_second": {"r²SCAN+rVV10": [10.4, 12.1, "at once"], "rev-vdW-DF2": [11.5, 13.0, "at once"], "optB88-vdW": [6.4, 8.8, 10.5], "HSE06-D3(BJ)": [10.4, 12.1, "at once"], "ωB97M-V": [8.8, 10.8, 12.1], "spread": [5.1, 4.2, null]}}}, "fastest_reaction_by_r²SCAN+rVV10_at_250_C": {"equation": "O–H* + Hf(NMe₂)₄ → O–Hf(NMe₂)₃* + HNMe₂", "doubts": ["Some of these results are doubtful; see the notes after them."], "sort": "exchange of its NMe₂ with the face's O–H", "lengths_at_its_top_Å": {"O–H, parting": 1.07, "H–N, forming": 1.62, "Hf–O, forming": 3.97}, "reaction_energy_with_the_by_product_in_the_gas_eV": {"r²SCAN+rVV10": -0.54, "rev-vdW-DF2": -0.18, "optB88-vdW": -0.67, "HSE06-D3(BJ)": -0.37, "ωB97M-V": -0.84, "spread": "0.66 eV (122%)"}, "vibrations": "estimated", "log10_prefactor_per_second_at_250_C": 9.5, "notes_on_the_results": {"doubts": ["Its saddle is so flat that the precursor's and the reacting atoms' vibrations show no unstable mode, so it may be only a shoulder."]}}, "other_reactions": [{"equation": "[C₄H₇O₂]* + Hf(NMe₂)₄ → NMe₂* + [C₄H₇O₂]Hf(NMe₂)₃, where the inhibitor's group is in square brackets", "doubts": ["Some of these results are doubtful; see the notes after them."], "r²SCAN+rVV10": {"reaction_energy_with_the_by_product_in_the_gas_eV": -0.44}, "notes_on_the_results": {"doubts": ["Its saddle wasn't followed down to the reactants and the products.", "Its product is a lower form that another search met, perhaps at another place, and no path to that form was searched."]}}]}}, "precursor_on_a_layer_with_one_molecule_missing": {"Cu(111)": {"cell": "1.48 nm², with 212 atoms in the slab and its layer, 2×2 k-points and a cutoff of 540 eV", "whole_molecule": {"held_by": "no bond or hydrogen bond, going by distances", "shortest_distances_Å": {"its H to an inhibitor's H": 2.2}, "height_of_its_Hf_above_the_undisturbed_layer's_highest_heavy_atom_Å": 3.4, "bader_charge_of_the_bound_molecule_e": 0.01, "binding_energy_eV": {"r²SCAN+rVV10": -0.62, "rev-vdW-DF2": -0.51, "optB88-vdW": -0.8, "spread": "0.29 eV (47%)"}, "vibrations": "estimated", "desorption": {"log10_rate_constant_per_second": {"r²SCAN+rVV10": ["at once", "at once", "at once"], "rev-vdW-DF2": ["at once", "at once", "at once"], "optB88-vdW": [10.8, 12.4, "at once"]}}}, "fastest_reaction_by_r²SCAN+rVV10_at_250_C": {"equation": "Hf(NMe₂)₄ → C₈H₂₃HfN₄* + H*, by C–H scission", "doubts": ["Some of these results are doubtful; see the notes after them."], "sort": "scission of one of its C–H bonds", "lengths_at_its_top_Å": {"C–H, parting": 1.81}, "reaction_energy_eV": {"r²SCAN+rVV10": 0.6, "rev-vdW-DF2": 0.88, "optB88-vdW": 0.56, "spread": "0.32 eV (53%)"}, "vibrations": "estimated", "log10_prefactor_per_second_at_250_C": 9.7, "notes_on_the_results": {"doubts": ["Its saddle wasn't followed down to the reactants and the products.", "Its product has a HfC₈H₂₃N₄ with no bond to the face or the layer. Whether that would stay wasn't calculated.", "The search moved inhibitors by up to 2.3 Å across the face, and the energies include that. No barrier to those moves was calculated, so the layer may block more than this shows."]}}, "other_reactions": [{"equation": "Hf(NMe₂)₄ → Hf(NMe₂)₃* + NMe₂*", "doubts": ["Its way in between the inhibitors wasn't followed all the way from the gas, and may have a higher point.", "Some of these results are doubtful; see the notes after them."], "r²SCAN+rVV10": {"reaction_energy_eV": 2.33}, "notes_on_the_results": {"doubts": ["At 250 °C its product mostly falls back.", "Its saddle wasn't followed down to the reactants and the products.", "The search moved inhibitors by up to 2.3 Å across the face, and the energies include that. No barrier to those moves was calculated, so the layer may block more than this shows.", "The search drew one of the face's own Cu atoms 3.4 Å up, and the energies include that. No barrier to that was calculated.", "The search drew one of the face's own Cu atoms 3.4 Å up in the products, and the energies include that. No barrier to that was calculated."]}}, {"equation": "[C₄H₇O₂]* + Hf(NMe₂)₄ → NMe₂* + [C₄H₇O₂]Hf(NMe₂)₃*, where the inhibitor's group is in square brackets", "doubts": ["Some of these results are doubtful; see the notes after them."], "r²SCAN+rVV10": {"reaction_energy_eV": -0.86}, "notes_on_the_results": {"doubts": ["Its product is a neutral HfC₁₀H₂₅N₃O₂ with no bond to the face or the layer, which could desorb. That wasn't calculated, so its rate isn't that of anything's staying, and leaves out any escape before that product falls back."]}}]}, "SiO₂": {"cell": "1.45 nm², with 145 atoms in the slab and its layer, 1×1 k-points and a cutoff of 540 eV", "whole_molecule": {"held_by": "bonding of its Hf to an inhibitor's O and hydrogen bonding of its N to the face's H", "shortest_distances_Å": {"its N to the face's H": 1.58, "its Hf to an inhibitor's O": 2.43}, "height_of_its_Hf_above_the_undisturbed_layer's_highest_heavy_atom_Å": -1.6, "bader_charge_of_the_bound_molecule_e": 0.12, "binding_energy_eV": {"r²SCAN+rVV10": -1.03, "rev-vdW-DF2": -0.82, "optB88-vdW": -1.28, "HSE06-D3(BJ)": -0.91, "ωB97M-V": -1.09, "spread": "0.46 eV (45%)"}, "vibrations": "estimated", "desorption": {"log10_prefactor_per_second_at_250_C": 21.8, "log10_rate_constant_per_second": {"r²SCAN+rVV10": [10.6, 12.7, "at once"], "rev-vdW-DF2": ["at once", "at once", "at once"], "optB88-vdW": [7.7, 10.4, 12.2], "HSE06-D3(BJ)": [12.0, "at once", "at once"], "ωB97M-V": [9.9, 12.2, "at once"]}}}, "fastest_reaction_by_r²SCAN+rVV10_at_250_C": {"equation": "Hf(NMe₂)₄ → its products* (H–N formed)", "doubts": ["Some of these results are doubtful; see the notes after them."], "sort": "the reaction of a pose as DFT relaxed it", "reaction_energy_eV": {"r²SCAN+rVV10": -2.57, "rev-vdW-DF2": -2.3, "optB88-vdW": -2.88, "HSE06-D3(BJ)": -2.47, "ωB97M-V": -2.85, "spread": "0.58 eV (23%)"}, "vibrations": "estimated", "notes_on_the_results": {"doubts": ["No barrier was found on the path to its product, so its rate is an upper limit.", "That nothing hinders its way from the gas is the learned potential's finding alone.", "Other bonds changed too, or an inhibitor was pushed up, and the energies include that."]}}, "other_reactions": [{"equation": "[C₄H₇O₂]* + Hf(NMe₂)₄ → NMe₂* + [C₄H₇O₂]Hf(NMe₂)₃, where the inhibitor's group is in square brackets", "doubts": ["Some of these results are doubtful; see the notes after them."], "r²SCAN+rVV10": {"reaction_energy_with_the_by_product_in_the_gas_eV": -0.79}, "notes_on_the_results": {"doubts": ["Its saddle wasn't followed down to the reactants and the products.", "The surface without what leaves was built afresh from the undisturbed layer, which gave a lower form than the search's own. No path to that form was searched.", "At its path's end the by-product is still bonded to a five-fold atom, so that is only an intermediate, and a higher saddle may follow.", "Other bonds changed too, or an inhibitor was pushed up, and the energies include that."]}}]}}, "comparison": {"about": "These are calculated steps on ideal slabs, and no forecast of whether or where a film grows, even where the methods agree. A rule that we built on such steps called 22 of 50 published cases of selective deposition rightly (44%), where always saying “no selectivity” gets 25. What follows comes from the same states as the rates above. The precursor's uptake is how often an empty site gains it for at least a second. Where the bound molecule stays that long, every collision is assumed to count, less any that a calculated saddle before that state turns back. Otherwise it's the collisions times the chance of its likeliest reaction that leaves its central atom there. It has a range where a product can fall back or carry that atom off, or where the whole molecule, if it ignored its neighbours, would fill most sites but leaves within a second, as the further step that uses that state up takes a second or no time. Where r²SCAN+rVV10 has a by-product leave within that second, its calculated exit is the further step, and gives no range. By our own criterion the inhibitor stays where a lone molecule takes the layer's form within 100 s at 100 Pa, and then can't return to the gas within a second. A form that loses an H to a metal, or an acidic one to a bare metallic nitride's N or a metal's adsorbed O (whose hop to the metal is assumed), stays instead unless it's over 0.2 eV uphill in free energy, with that H adsorbed or gone as H₂ at 0.1 Pa, and always where we lack the H's energy. The layer is then taken to be complete, unless heat removes one of its molecules, or takes one over the top of a scission on a metal (other than a β hydrogen's), within a second, which may only thin it, and the precursor then has no rate. Nor has it where a form that wouldn't last crosses such a top, or loses one of two fragments other than H, sooner than it returns to the gas. Otherwise, where no form stays the surface is taken to be clean, though a few molecules may still break there, and where only another form does, whose layer wasn't calculated, the precursor has no rate. A layer is full by our own cut-off on what a further molecule gains, and a missing molecule's site is as it was before the inhibitor came. Further bonds, cross-links and reactions of a molecule's leftover ligands are left out, and only a few sorts of loss were searched. A form that has given off a by-product is assumed not to return, though on a hydroxylated oxide it might, by taking a neighbouring OH's proton.", "the_inhibitor's_fate": {"Cu(111)": {"note": "These leave out a possible way of decomposing, which wasn't searched.", "r²SCAN+rVV10": ["stays", "stays", "stays but may not fill its layer"], "rev-vdW-DF2": ["stays but may not fill its layer", "stays but may not fill its layer", "stays but may not fill its layer"], "optB88-vdW": ["stays but may not fill its layer", "stays but may not fill its layer", "stays but may not fill its layer"]}, "SiO₂": {"r²SCAN+rVV10": ["stays", "stays unless it decomposes", "stays unless it decomposes"], "rev-vdW-DF2": ["stays unless it decomposes", "stays unless it decomposes", "stays unless it decomposes"], "optB88-vdW": ["stays", "stays unless it decomposes", "stays unless it decomposes"], "HSE06-D3(BJ)": ["stays", "stays unless it decomposes", "stays unless it decomposes"], "ωB97M-V": ["stays", "stays unless it decomposes", "stays unless it decomposes"]}}, "at_250_C": {"the inhibitor": "By r²SCAN+rVV10, on Cu(111) the inhibitor stays, and on SiO₂ it stays unless it decomposes. On Cu(111) the layer's form lasts only if the H that it loses is carried off. On Cu(111) H₂O removes a better-held molecule of the layer in very roughly 10^2 s (C₄H₇O₂* + H₂O → nPrCOOH + OH*, +0.9 eV). What that leaves can differ from the calculated gap. On Cu(111) the layer may decompose far sooner than calculated, by a scission that wasn't searched. On SiO₂ H₂O removes a better-held molecule of the layer in very roughly 10^3 s (C₄H₇O₂* + H₂O → nPrCOOH + OH*, +0.4 eV). What that leaves can differ from the calculated gap. On SiO₂ no path was found for a loss by heat (C₄H₇O₂* + H* → nPrCOOH), but its energy is only +1.6 eV, so heat may thin the layer."}}, "run_times": {"about": "Measured hours of all the calculations that this pair draws on, most of which other records share. A card is a GPU.", "programs": ["dft", "dft", "PET-MAD-S 1.6.0", "dft-python", "simple-dftd3 1.7"], "r²SCAN+rVV10": {"core_hours": 1712.55}, "rev-vdW-DF2": {"core_hours": 299.63}, "optB88-vdW": {"core_hours": 379.4}, "HSE06-D3(BJ)": {"core_hours": 57.33, "card_hours": 0.03}, "ωB97M-V": {"core_hours": 215.26, "card_hours": 0.06}, "searches, and other runs": {"core_hours": 1401.05, "card_hours": 0.27}}}